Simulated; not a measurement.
{"formula": "SrFeGaP", "space_group": "P4/nmm", "property": "plasma frequency and Fermi velocity", "method": {"name": "r²SCAN", "program": "The DFT code and BoltzTraP2 26.3.1", "known_error": "In our tests on 28 metals, its plasma frequencies missed the measured ones by 13% in the median and were mostly too high, most of all in the magnets Fe and FeSn, at 1.7 and 2.6 times the measured."}, "notes": ["BoltzTraP2 interpolated the bands from 12926 irreducible k-points. The sums over the Fermi surface are at 300 K, without spin–orbit coupling, averaged over magnetic domains. The plasma frequency is Drude's, unscreened. All electrons are taken to have one mean free path λ, which isn't calculated. Correlations that make electrons heavier are left out.", "These are the figures of the magnetic order that is given, and can change much with that order.", "The remaining notes are on the crystal's structure and ground state.", "r²SCAN puts the magnetic metals Cr, Fe and Co too low in energy beside many of their compounds, so one that has been made can seem unstable, most of all where that element is among its competing phases.", "In square sheets of Fe in tetrahedra, r²SCAN gives moments that are too large, and often a gap. Real crystals with such sheets are mostly metals, with smaller moments or, as in FeSe and LiFeAs, no magnetic order.", "r²SCAN can give a metal moments that are too large, or that the real one lacks, and can choose the wrong order."], "caution": "The crystal's structure or ground state is in some doubt; see the notes after the results.", "values": {"plasma_frequency_eV": 4.69, "rms_fermi_velocity_1e5_m_per_s": 6.2, "resistivity_times_mean_free_path_1e-16_ohm_m2": 17.4, "lowest_plasma_frequency_eV": 1.02, "highest_plasma_frequency_eV": 5.7, "resistivity_times_mean_free_path_along_best_axis_1e-16_ohm_m2": 12.0, "resistivity_times_mean_free_path_along_worst_axis_1e-16_ohm_m2": 163}, "structure": {"origin_choice": 2, "cell": {"a": 3.829, "c": 11.489}, "sites": [["Sr", "2c", 0.25, 0.25, 0.2474], ["Fe", "2a", 0.75, 0.25, 0], ["Ga", "2b", 0.75, 0.25, 0.5], ["P", "2c", 0.25, 0.25, 0.8877]], "relaxed_in": "r²SCAN", "starting_structure": "a calculated one from the Alexandria database"}, "ground_state": {"method": "r²SCAN", "program": "dft", "energy_above_hull_meV_per_atom": 146, "magnetic_order": "antiferromagnetic"}, "notes_on_the_results": {"notes": ["The plasma frequency is 5.70 eV in the ab plane and 1.02 along c, with a root mean square of 4.69. On their own k-mesh, these sums have 0.46 states per eV and atom at the Fermi level.", "The resistivity times λ is 12.0 × 10⁻¹⁶ Ω m² in the ab plane and 163 along c, with a harmonic mean of 17.4.", "The remaining notes are on the crystal's structure and ground state.", "In its magnetic order, a distortion strains the crystal by up to 0.9%, which is averaged out in the structure that is given."]}, "run_times": {"this_property": ["r²SCAN single point with band energies, 44 runs (16 atoms, 243 k-points, spin-polarised): from 29 s (bands at 50 k-points) to 1.9 min (bands at 646 k-points) on 16 vCPUs (AMD EPYC), summing to 53 min.", "BoltzTraP2, band interpolation and Boltzmann transport, 5 runs (16 atoms, 14 bands): from 5 s (50 irreducible k-points) to 30 s (1,972 irreducible k-points) on 4 vCPUs, summing to 59 s.", "BoltzTraP2, band interpolation and Boltzmann transport, 2 runs (16 atoms, 14 bands): 4.3 min (6,084 irreducible k-points) and 11 min (12,926 irreducible k-points) on 32 vCPUs (AMD EPYC).", "Together these used 22 vCPU-hours."]}}